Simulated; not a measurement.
{"formula": "Ag2Al2TeS3", "space_group": "C2", "property": "point defect", "of": {"defect": "Al vacancy"}, "method": {"name": "r²SCAN supercell at one k-point, searched from several starting structures in PBEsol, corrected for its size, and set against HSE06's band edges", "program": "VASP 6.6.1, with our DFT code for the band edges and the permittivity, and pydefect 0.10.1 for the correction"}, "notes": ["Charges from +3 to −3 were calculated, in a supercell of 48 atoms whose images lie 10.7 Å apart. There, at one mean-value k-point, away from Γ, VASP relaxed 52 defect structures with PBEsol, and then, with r²SCAN, the best at each charge that the defect held. A relaxation stops, often at its first step in the second functional, once it is predicted to gain under 4 meV more in the first or 8 meV in the second, and that gain is counted. One that runs out of steps may have up to 50 meV left. The size correction (after Kumagai and Oba) uses a static permittivity of 8.0 to 8.7 by axis.", "The remaining notes are on the crystal's structure and ground state.", "r²SCAN puts Cu's and Ag's filled d levels too high, so such a compound's gap is typically 0.6 to 1.1 eV too narrow, and can close."], "caution": "Some of these results are doubtful; see the notes after them.", "structure": {"cell": {"a": 12.043, "b": 5.796, "c": 6.028, "beta": 117.45}, "sites": [["Ag", "4c", 0.1412, 0, 0.8708], ["Al", "4c", 0.1313, 0.544, 0.3967], ["Te", "2a", 0, 0.3008, 0], ["S", "2b", 0, 0.7446, 0.5], ["S", "4c", 0.2496, 0.2874, 0.6989]], "relaxed_in": "r²SCAN", "starting_structure": "a calculated one from the Open Quantum Materials Database"}, "values": {"host_band_gap_eV": 2.6, "stable_charges": [3, 2, 1, 0, -1, -2, -3], "transition_levels": [{"charges": "+3/+2", "above_valence_band_eV": 0.17, "below_conduction_band_eV": 2.43}, {"charges": "+2/+1", "above_valence_band_eV": 0.31, "below_conduction_band_eV": 2.29}, {"charges": "+1/0", "above_valence_band_eV": 0.77, "below_conduction_band_eV": 1.83}, {"charges": "0/-1", "above_valence_band_eV": 1.1, "below_conduction_band_eV": 1.5}, {"charges": "-1/-2", "above_valence_band_eV": 1.38, "below_conduction_band_eV": 1.21}, {"charges": "-2/-3", "above_valence_band_eV": 1.98, "below_conduction_band_eV": 0.62}], "formation_energy_with_fermi_level_at_valence_band_top_eV": {"+3": 1.63, "+2": 1.8, "+1": 2.11, "0": 2.88, "-1": 3.98, "-2": 5.37, "-3": 7.34}, "formation_energy_with_fermi_level_in_mid_gap_eV": 2.68, "growth_for_these_energies": {"favours_the_defect": "most", "chemical_potentials_from_elements_at_0_K_eV": {"Al": -1.95}, "in_equilibrium_with": ["the phases into which the crystal would decompose, in its place", "elemental Te", "solid Ag₂Te from our own calculations", "solid Al₂S₃ from the Materials Project", "solid AgAlS₂ from the Materials Project"]}, "opposite_growth": {"chemical_potentials_from_elements_at_0_K_eV": {"Al": -1.13}, "in_equilibrium_with": ["the phases into which the crystal would decompose, in its place", "elemental Ag", "solid Ag₂Te from our own calculations", "solid AgAlTe₂ from the Materials Project"], "adds_to_formation_energy_eV": 0.81}, "unpaired_electrons": {"+3": 0, "+2": 1, "+1": 0, "0": 1, "-1": 2, "-2": 1, "-3": 0}, "capture_of_a_carrier": {"charge_before": -2, "captures": "hole", "zero_phonon_line_eV": 1.38, "relaxation_energy_eV": 0.16, "mean_phonon_energy_meV": null, "huang_rhys_factor": null, "classical_barrier_to_nonradiative_capture_eV": null, "emission_peak_if_radiative_eV": 1.23, "emission_width_at_300_K_eV": 0.21}}, "ground_state": {"method": "r²SCAN", "program": "our DFT code", "energy_above_hull_meV_per_atom": 49, "magnetic_order": "none"}, "notes_on_the_results": {"notes": ["Aligned by the mean electrostatic potential, HSE06's valence-band top lies 0.45 eV below r²SCAN's, and its conduction-band bottom 0.09 eV above r²SCAN's, whose gap is 2.06 eV with the supercell's settings. These values leave out spin–orbit coupling, which narrows the ground state's gap by 0.05 eV. Unless it is said below, a deep level stays put while those edges move, so its depth changes by that edge's shift.", "At a charge of −3, its 3 nearest S (at first 2.27 Å away) move about 0.05 Å outwards, and its nearest Te (at first 2.59 Å away) moves about 0.3 Å inwards. At a charge of −2, with one unpaired electron and 42% of the atoms' spin on one Te, its 3 nearest S (at first 2.27 Å away) move by under 0.05 Å on average, and its nearest Te (at first 2.59 Å away) moves about 0.3 Å inwards. At a charge of −1, with two unpaired electrons and 59% of the atoms' spin on two Te and three S, its 3 nearest S (at first 2.27 Å away) move by under 0.05 Å on average, and its nearest Te (at first 2.59 Å away) moves about 0.3 Å inwards. At a charge of 0, with one unpaired electron and 75% of the atoms' spin on one Te, two S and one Ag, its 3 nearest S (at first 2.27 Å away) move by up to 0.3 Å outwards and 0.2 Å inwards, and its nearest Te (at first 2.59 Å away) moves about 0.85 Å inwards, and one S and one Te have formed a bond of 2.55 Å. At a charge of +1, one Te atom nearby moves 1.7 Å towards the site, and then has 2 S at 2.46 Å and 1 Ag at 2.80 Å.", "These energies put the crystal 49 meV per atom above its competing phases of other formulas, so it is taken as level with them, which narrows the chemical potentials' range or fixes them.", "At a charge of −2 the defect can capture a hole from the valence-band top, which frees 1.38 eV. The atoms then move, by 2.6 amu^½ Å in mass-weighted distance, and give 0.16 eV to phonons, so the emission peaks at 1.23 eV. Of that relaxation, 0.08 eV is the correction for the cell's size, mostly for the ions' polarisation beyond it. The motion and its forces are only those within the cell. They relax too little within the cell for the phonons' energy to be told from noise, but by a classical estimate the band is 0.21 eV wide at half its height at 300 K. As it came, that energy is 28 meV, for a Huang–Rhys factor of 5.6, which is only for information. The two states' parabolas cross 2.4 eV up, which is the classical barrier to capture without light. Any error in HSE06's gap passes into these energies. With so little relaxation the barrier can't be told from noise either. In our tests in GaN, this method's emission peaks were 0.15 to 0.9 eV too low.", "At a charge of +1 and −1 at least one starting structure didn't settle, or rearranged the whole cell, and is left out. At a charge of −1 or above, the vacancy's holes can bond the anions around it in many ways. So further starting structures brought those anions together, or moved one towards the empty site. The most promising new structures, if any, were also relaxed in r²SCAN, and count where it finds them clearly lower. A still lower one isn't ruled out. That near the valence-band top, and at so high a charge, (+3/+2) may not lie in the gap at all, given the error of the correction for the cell's size.", "With the Fermi level less than 0.15 eV below the conduction-band bottom its energy is below zero, so it would form until it had pushed the Fermi level back.", "The size correction reaches 2.5 eV, so the energy at a charge of −3 is less sure. The level (+3/+2) lies inside r²SCAN's own valence band, and would leave the gap if it moved with that edge to HSE06's. The level (+2/+1) lies inside r²SCAN's own valence band, and would leave the gap if it moved with that edge to HSE06's. The charge +2 is stable by only 0.07 eV, which is within this method's error, so it may not be stable at all. Its structure at a charge of +3 and +2 isn't described here, and may differ by bonds that are broken or made. Each charge's spin was chosen at a k-point that splits degenerate levels, and in PBEsol unless another came close there, so a higher one may be the true one. Only the nearest neighbours are listed, so longer bonds may be left out. HSE06 often makes so wide a gap too narrow, by a few tenths of an eV or, in the widest, by over 2 eV, so levels may lie further from one edge or both than is given, and one just inside the true gap may be missed. The edges' error also passes into the formation energies of charged states, and of those with a shallow or localised carrier."], "on_the_method": {"known_error": "This sort of defect wasn't checked systematically, but donors' levels deeper than 0.1 eV were 0.4 eV from measured ones on average, and anion vacancies' 0.6 eV; formation energies were 0.5 eV off for Schottky and Frenkel pairs, nearly all in halides, and a like calculation of neutral oxygen vacancies was 0.8 eV off."}}, "run_times": {"this_property": ["Our DFT code, r²SCAN single point (8 atoms, 60 k-points): 9 s on 4 vCPUs (AMD EPYC).", "Our DFT code, HSE06 single point with band energies (8 atoms, 60 k-points, bands at 3 k-points): 64 s on 16 vCPUs (AMD EPYC).", "Our DFT code, r²SCAN single point with band energies (8 atoms, 5×5×5 k-mesh, bands at 4 k-points): 18 s on 4 vCPUs (AMD EPYC).", "Our DFT code, r²SCAN DFPT Γ-point phonons, permittivity and Born charges with their ground state (8 atoms, 96 k-points, further k-points of its own for the field's response): 30 s on 16 vCPUs (AMD EPYC).", "pydefect, finite-size charge corrections, 69 runs: 1 to 4 s each on 4 vCPUs, summing to 2.8 min.", "Its runs, timed or not, include those on the perfect crystal, and any on an element, but not those behind its hull of competing phases."]}}